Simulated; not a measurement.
{"formula": "MgZn4S5", "space_group": "P3m1", "property": "point defect", "of": {"defect": "F on S's site", "site": ["S", "1a", 0, 0, 0.1269]}, "method": {"name": "HSE06 supercell at one k-point, with the atoms held where r²SCAN left them after a search in PBEsol, and corrected for its size", "program": "VASP 6.6.1, with our DFT code for the band gap and the permittivities, and pydefect 0.10.1 for the correction", "known_error": "Twenty donors' levels were 0.13 eV from measured ones on average, but the eight deeper than 0.1 eV were 0.3 off and the worst 1.2."}, "notes": ["Only the nearest neighbours are listed, so longer bonds may be left out.", "The remaining notes are on the crystal's structure and ground state.", "The gap in r²SCAN is typically 20 to 30% too narrow, by our tests."], "caution": "Some of these results are doubtful; see the notes after them.", "values": {"host_band_gap_eV": 3.45, "stable_charges": null, "transition_levels": [{"charges": "+1/-1", "above_valence_band_eV": null, "below_conduction_band_eV": null}]}, "structure": {"cell": {"a": 3.844, "c": 31.549}, "sites": [["Mg", "1a", 0, 0, 0], ["Mg", "1a", 0, 0, 0.2048], ["Zn", "1a", 0, 0, 0.4055], ["Zn", "1a", 0, 0, 0.6023], ["Zn", "1a", 0, 0, 0.7991], ["Zn", "1b", "1/3", "2/3", 0.1022], ["Zn", "1b", "1/3", "2/3", 0.3071], ["Zn", "1b", "1/3", "2/3", 0.5039], ["Zn", "1b", "1/3", "2/3", 0.7007], ["Zn", "1b", "1/3", "2/3", 0.8974], ["S", "1a", 0, 0, 0.1269], ["S", "1a", 0, 0, 0.3313], ["S", "1a", 0, 0, 0.5281], ["S", "1a", 0, 0, 0.725], ["S", "1a", 0, 0, 0.9221], ["S", "1b", "1/3", "2/3", 0.0283], ["S", "1b", "1/3", "2/3", 0.2331], ["S", "1b", "1/3", "2/3", 0.4297], ["S", "1b", "1/3", "2/3", 0.6266], ["S", "1b", "1/3", "2/3", 0.8233]], "relaxed_in": "r²SCAN", "starting_structure": "a calculated one from the Alexandria database"}, "ground_state": {"method": "r²SCAN", "program": "our DFT code", "energy_above_hull_meV_per_atom": 18, "magnetic_order": "none"}, "notes_on_the_results": {"notes": ["Charges from +1 to −1 were calculated, in a supercell of 180 atoms whose images lie 11.5 Å apart. There, at one mean-value k-point, away from Γ, VASP relaxed 15 defect structures with PBEsol, and then, with r²SCAN, the best at each charge that the defect held. A relaxation stops, often at its first step in the second functional, once it is predicted to gain under 4 meV more in the first or 8 meV in the second, and that gain is counted. One that runs out of steps may have up to 50 meV left. The size correction (after Kumagai and Oba) uses a static permittivity of 8.0 to 8.2 by axis. Of three sites it is on the one that is lowest at a charge of +1, by 0.35 and 0.35 eV in PBEsol. Its other charges were started only there, and on another site its levels may differ. Of the ten sites that S has, only three were calculated.", "VASP then ran HSE06 on four of the defect's structures and on the perfect cell, with the atoms held. Those are the states that were stable in r²SCAN or might become so, and the hybrid hasn't tested any other charge. The valence-band top is the perfect cell's highest level, moved by r²SCAN's step from its k-point to the true top, and the gap of 3.5 eV is HSE06's by our DFT code.", "As the Fermi level rises through the gap, the defect's charge seems to go from +1 to −1. (+1/−1) isn't settled: at a charge of 0, the study in r²SCAN, with self-interaction taken out, traps its electron, and the hybrid binds it less than that study does, and by under 0.6 eV if at all, on a structure from that study. Whatever that state's energy, the charges +1 and −1 cross 2.65 eV above the valence-band top and 0.80 eV below the conduction-band bottom, so the donor level is at least that deep. The charge of −1 may not be stable at all, since the state at a charge of 0 may lie lower.", "Counting from the valence-band top, the study from r²SCAN's energies, in the same gap, has (+1/−1) at 2.56 eV.", "At a charge of +1, it has 1 Mg at 1.91 Å and 1 Zn at 2.07 Å, where S had 3 Zn at 2.35 Å and 1 Mg at 2.46 Å (of which 2 Zn are now 3.27 to 3.33 Å away), and lies 0.6 Å off the site. At a charge of −1, it has 1 Mg at 1.86 Å and 1 Zn at 2.00 Å, where S had 3 Zn at 2.35 Å and 1 Mg at 2.46 Å (of which 2 Zn are now 2.86 to 3.02 Å away), and lies 1.1 Å off the site, and one Zn atom has moved 1.0 Å off its site.", "These further numbers aren't settled. A state at a charge of 0 isn't counted, since a carrier is bound less than in r²SCAN with its self-interaction taken out. If it is counted, then by HSE06's own states, at +1, 0 and −1, the metastable (+1/0) lies 0.49 eV below the conduction-band bottom.", "HSE06 often makes so wide a gap too narrow, by a few tenths of an eV or, in the widest, by over 2 eV, so levels may lie further from one edge or both than is given, and one just inside the true gap may be missed."]}, "run_times": {"this_property": ["Our DFT code, r²SCAN single point (20 atoms, 36 k-points): 17 s on 4 vCPUs (AMD EPYC).", "Our DFT code, HSE06 single point (20 atoms, 36 k-points): 94 s on 16 vCPUs (AMD EPYC).", "Our DFT code, r²SCAN single point with band energies (20 atoms, 64 k-points, bands at 4 k-points): 37 s on 4 vCPUs (AMD EPYC).", "Our DFT code, r²SCAN DFPT Γ-point phonons, permittivity and Born charges with their ground state (20 atoms, 49 k-points, further k-points of its own for the field's response): 2.1 min on 16 vCPUs (AMD EPYC).", "pydefect, finite-size charge corrections, 24 runs: 2 to 12 s each on 4 vCPUs, summing to 1.8 min.", "Its runs, timed or not, include those on the perfect crystal, and the semilocal search for the defect's structures."]}}